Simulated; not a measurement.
{"fragment": "Al(Me-amd)(CH3)2", "formula": "AlC6H15N2", "abbreviations": {"Me-amd": "N,N'-dimethylacetamidinate, C4H9N2"}, "face": "IrAl(110)", "about": "Part of a network of reactions for the thermal atomic layer deposition of IrAl on itself. The slab was cut from the crystal at rev-vdW-DF2's lattice (a = 3.006 Å), and is 6.5 Å thick, with its lowest 50% of atoms held and Al and Ir outermost. In rev-vdW-DF2 it had the lowest surface energy, by only 1 to 3%, of 8 endings of 5 low-index faces that aren't polar, each in its smallest cell, at chemical potentials midway between those of the film's equilibria with its two neighbouring solids. In rev-vdW-DF2's tests of this slab with Cl, CO and an adatom, a finer k-mesh than the energies' moved an energy of adsorption by up to 0.04 eV (2.2%), a wider cell (where the site was the same) by 0.02 eV (1.0%), and more held layers by 0.08 eV (4.1%), where the percentages are of those energies' mean size.", "method": "Plane-wave PAW DFT. rev-vdW-DF2 made the structures and vibrations, from starts that learned potentials proposed, and r²SCAN+rVV10, optB88-vdW and RPBE are single points on those structures. optB88-vdW is close kin to rev-vdW-DF2, so their agreement shows little, and RPBE has no dispersion, so it binds large fragments too weakly. A star marks what is adsorbed. Each fragment is alone in its cell on a clean face, where a film that grows is crowded and rough. Energies are electronic, with no zero-point energy unless they say so. The slab is Al32Ir32, with its lowest 32 atoms held, in a cell of 1.02 nm² by 25 Å, with a dipole correction. Its k-mesh is 2×2 shifted for structures and 3×3 for energies, which are extrapolated from a Gaussian smearing of 0.2 eV. Each energy had a search for lower electronic states. rev-vdW-DF2's also tested for a magnet, and the other methods have spin only where it found one. Free molecules and solids were relaxed in rev-vdW-DF2 too, in cells and meshes of their own, and each method has one cutoff for them and the slab. Atoms count as bonded within 1.22 times the sum of their covalent radii plus 0.1 Å, and hollows of different stacking aren't told apart. Wavenumbers are with the slab held still, so by the reduced mass the stretch of a bond to one of its atoms is too low, by up to about half where that atom is much the lighter.", "search": "The learned potential PET-MAD relaxed 112 starts, which were made by docking it at random sites. It then tried 96 changes to the lowest. Another learned potential relaxed 144 more starts. DFT relaxed 5 of the proposed structures.", "known_errors": ["Against 9 binding energies of H, O and small molecules on Ru, Rh and Ir, derived from measurements, the mean absolute error was 0.33 eV (29% of the mean size) in rev-vdW-DF2, 0.49 (43%) in r²SCAN+rVV10, 0.33 (29%) in optB88-vdW and 0.29 (25%) in RPBE. In rev-vdW-DF2, all of them were too strong. RPBE's error is mostly that of NH₃ and two alkanes, which it binds too weakly or not at all. In rev-vdW-DF2, 7 differences between them of over 0.2 eV (0.61 on average) were 25% off, and 100% had the right sign. So rev-vdW-DF2 missed our pass mark (0.2 eV and 25%, with differences under 50% off and 85% right in sign). Trends between faces are barely tested. No measured case had a halogen, a precursor or a large ligand, or was on Mo or a compound.", "In all 26 whole reactions that were checked against tabulated enthalpies (of metal halides, carbonyls and RuO₄), all four methods put the way from the gaseous precursor to the film too far uphill, by a mean 1.6 to 1.9 eV a molecule (47% to 57% of the mean size). Their spread doesn't show this error, and how it's shared among the steps is unknown.", "A random 75 early fragments were searched again, about three times as hard and from another seed. In rev-vdW-DF2 that found a state over 0.1 eV lower (3% of a mean formation energy) in 6 of them, by at most 0.8 eV. The larger ones among them had had about 50 to 65 starts on PET-MAD, where later ones have 112."], "first_starts_that_became_something_else_on_PET-MAD": {"Al(Me-amd)(CH3)* + CH3*": 11}, "adsorption_energy_eV": {"reaction": "Al(Me-amd)(CH3)2(g) → Al(Me-amd)(CH3)2*", "rev-vdW-DF2": -1.98, "r²SCAN+rVV10": -2.25, "optB88-vdW": -2.0, "RPBE": -0.16, "range": "2.09 eV, 131% of their mean size (0.27 eV without RPBE)", "signs": "agree"}, "formation_energy_eV": {"reaction": "Al(solid) + 6 CH4(g) + 2 NH3(g) → Al(Me-amd)(CH3)2* + 7.5 H2(g)", "rev-vdW-DF2": 2.61, "r²SCAN+rVV10": 3.01, "optB88-vdW": 2.29, "RPBE": 5.48, "range": "3.19 eV, 95% of their mean size (0.72 eV without RPBE)", "signs": "agree"}, "desorption": {"about": "Whole, by detailed balance with an ideal gas, assuming that every collision sticks with no barrier, on 15 sites a nm². It may react sooner. The adsorbate's atoms vibrate harmonically on a rigid slab, with imaginary modes and those under 50 cm⁻¹ raised to that, which understates the entropy of what is loosely bound.", "°C": [200, 300, 400], "rev-vdW-DF2_zero_point_change_on_adsorbing_eV": 0.09, "free_energy_of_adsorption_at_10_Pa_eV": {"rev-vdW-DF2": [-0.26, 0.08, 0.42], "r²SCAN+rVV10": [-0.53, -0.19, 0.15], "optB88-vdW": [-0.28, 0.06, 0.4]}, "log10_rate_constant_per_s": {"rev-vdW-DF2": [1.0, 4.5, 6.9], "r²SCAN+rVV10": [-1.8, 2.1, 4.9], "optB88-vdW": [0.8, 4.3, 6.8], "range": [2.8, 2.4, 2.0]}, "unbound_at_this_structure_or_too_weakly_bound_for_a_rate_in": ["RPBE"]}, "in_rev-vdW-DF2": {"bonded": "Al to 2 Al and 2 Ir; C to 1 Ir; N to 1 Al (×2)", "bonds_to_the_slab_Å": {"Al1–Ir(s)": [2.44, 2.68], "Al1–Al(s)": [2.76, 3.14], "C2–Ir(s)": [2.23], "N14–Al(s)": [2.32], "N20–Al(s)": [2.01]}, "own_bonds_Å": {"Al1–C2": 2.42, "Al1–C6": 1.97, "Al1–N14": 2.02, "C10–N14": 1.48, "N14–C15": 1.38, "C15–C16": 1.5, "C15–N20": 1.32, "N20–C21": 1.47}, "bader_charge_e": 0.17, "bader_charges_e": {"Al1": 2.21, "C2": -0.33, "C6": -0.68, "C10": 0.3, "N14": -1.39, "C15": 0.98, "C16": 0.01, "N20": -1.33, "C21": 0.31}, "work_function_eV": {"clean": 5.22, "with_it": 3.77}, "d_band_centre_of_the_bonded_atoms_when_clean_eV": -1.69, "largest_move_of_a_slab_atom_Å": 0.43, "wavenumbers_cm-1": "46 77 87 89 101 119 132 133 162 166 166 192 206 221 238 270 279 314 337 348 399 410 430 513 545 609 617 646 658 725 775 805 942 999 1019 1082 1089 1102 1119 1138 1168 1236 1299 1352 1377 1388 1396 1402 1402 1410 1422 1432 1444 1447 1450 1463 1535 2869 2911 2915 2916 2943 2956 2974 2981 2987 2989 2993 3000 3003 3024 3084", "poses_and_their_eV_above_it_on_the_structures_mesh": [["Al to 1 Al and 2 Ir; C to 1 Ir; N to 1 Al", 0.0], ["Al to 2 Al and 2 Ir; C to 1 Ir; N to 1 Al (×2)", 0.0], ["Al to 2 Al and 1 Ir; N to 1 Al; N to 1 Ir", 0.02], ["Al to 2 Al and 1 Ir; N to 1 Ir; N to 1 Al", 0.02], ["Al to 2 Al and 2 Ir; C to 1 Ir; N to 1 Al and 1 Ir; C to 1 Al and 1 Ir; N to 1 Al", 0.34]], "structure_Å": "Al1 0.00 0.00 1.92; C2 1.79 1.61 2.17; H3 2.59 0.92 2.47; H4 2.18 2.64 2.25; H5 1.03 1.57 2.98; C6 0.49 -1.02 3.54; H7 1.48 -1.48 3.43; H8 -0.23 -1.85 3.67; H9 0.50 -0.42 4.46; C10 -1.31 2.49 3.04; H11 -0.52 2.99 2.47; H12 -2.20 3.14 2.98; H13 -0.99 2.39 4.08; N14 -1.57 1.18 2.41; C15 -2.58 0.43 2.99; C16 -3.16 0.90 4.29; H17 -3.55 1.93 4.16; H18 -2.40 0.95 5.09; H19 -3.99 0.27 4.63; N20 -3.01 -0.67 2.40; C21 -3.84 -1.61 3.15; H22 -3.75 -2.60 2.66; H23 -4.91 -1.33 3.14; H24 -3.50 -1.73 4.19; Al(s) -1.48 1.45 0.10; Al(s) 2.14 -1.08 -0.10; Ir(s) -0.50 -1.05 -0.22; Ir(s) 1.22 1.43 0.02; Al(s) -3.03 -0.98 0.42"}, "run_times": ["a search for a fragment's poses with the learned potential PET-MAD (88 atoms): 625 s on 16 vCPUs (AMD EPYC).", "relaxations with a learned potential, and not DFT (88 atoms): 24 s on one shared H100.", "rev-vdW-DF2 relaxation of a slab, 6 runs (64 to 88 atoms): 18 to 341 s each on 16 vCPUs (AMD EPYC, Intel Xeon).", "rev-vdW-DF2 single point on a slab, with a search for lower electronic states, 4 runs (64 to 88 atoms): 13 to 406 s each on 16 vCPUs (AMD EPYC, Intel Xeon).", "r²SCAN+rVV10 single point on a slab, with a search for lower electronic states, 2 runs (64 to 88 atoms): 79 to 226 s each on 16 vCPUs (AMD EPYC, Intel Xeon).", "optB88-vdW single point on a slab, with a search for lower electronic states, 2 runs (64 to 88 atoms): 30 to 72 s each on 16 vCPUs (AMD EPYC, Intel Xeon).", "RPBE single point on a slab, with a search for lower electronic states, 2 runs (64 to 88 atoms): 19 to 47 s each on 16 vCPUs (AMD EPYC).", "rev-vdW-DF2 force constants of an adsorbate by finite differences in the DFT code, 4 runs (88 atoms): 351 to 1,500 s each on 16 vCPUs (AMD EPYC, Intel Xeon)."]}